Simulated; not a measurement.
{"formula": "PtI3", "space_group": "C2/c", "property": "point defect", "of": {"defect": "O on I's site", "site": ["I", "8f", 0.1443, 0.0992, 0.1229]}, "method": {"name": "HSE06 supercell at one k-point, with the atoms held where r²SCAN+rVV10 left them after a search in PBEsol, and corrected for its size", "program": "VASP 6.6.1, with our DFT code for the band gap and the permittivities, and pydefect 0.10.1 for the correction"}, "notes": ["Only the nearest neighbours are listed, so longer bonds may be left out."], "caution": "Some of these results are doubtful; see the notes after them.", "values": {"host_band_gap_eV": 1.0, "stable_charges": [0, -1], "transition_levels": [{"charges": "0/-1", "above_valence_band_eV": 0.6, "below_conduction_band_eV": 0.4}]}, "structure": {"cell": {"a": 6.737, "b": 12.034, "c": 13.333, "beta": 100.94}, "sites": [["Pt", "4c", 0.25, 0.25, 0], ["Pt", "4e", 0, 0.595, 0.25], ["I", "8f", 0.1075, 0.246, 0.6208], ["I", "8f", 0.1314, 0.4348, 0.1382], ["I", "8f", 0.1443, 0.0992, 0.1229]], "relaxed_in": "r²SCAN+rVV10", "starting_structure": "a calculated one from the Materials Project"}, "ground_state": {"method": "r²SCAN+rVV10", "program": "our DFT code", "energy_above_hull_meV_per_atom": 0, "magnetic_order": "none"}, "notes_on_the_results": {"notes": ["Charges from +1 to −1 were calculated, in a supercell of 48 atoms whose images lie 11.8 Å apart. There, at one mean-value k-point, away from Γ, VASP relaxed ten defect structures with PBEsol, and then, with r²SCAN+rVV10, the best at each charge that the defect held. A relaxation stops, often at its first step in the second functional, once it is predicted to gain under 4 meV more in the first or 8 meV in the second, and that gain is counted. One that runs out of steps may have up to 50 meV left. The size correction (after Kumagai and Oba) uses a static permittivity of 10 to 24 by axis, from our DFT code's perturbation theory with r²SCAN. That functional gives this crystal a direct gap of only 0.47 eV, so the permittivity is a rough one, from a coarse k-mesh that avoids the points of high symmetry. Of three sites it is on the one that is lowest at a charge of −1, by 0.18 and 0.83 eV in PBEsol. Its other charges were started only there, and on another site its levels may differ.", "VASP then ran HSE06 on two of the defect's structures and on the perfect cell, with the atoms held. Those are the states that were stable in r²SCAN or might become so, and the hybrid hasn't tested any other charge. The valence-band top is the perfect cell's highest level, moved by r²SCAN's step from its k-point to the true top, and the gap of 1.0 eV is HSE06's by our DFT code. These values leave out spin–orbit coupling, which narrows the ground state's gap by 0.05 eV.", "As the Fermi level rises through the gap, the defect's charge goes from 0 to −1. (0/−1) lies 0.60 eV above the valence-band top and 0.40 eV below the conduction-band bottom. No positive state was found to be stable in the gap.", "Counting from the valence-band top, the study from r²SCAN+rVV10's energies, in the same gap, has (0/−1) at 0.67 eV.", "At a charge of −1, it has 2 Pt at 2.01 to 2.04 Å, where I had 2 Pt at 2.63 to 2.66 Å, and lies 0.8 Å off the site. At a charge of 0, with one unpaired electron and 60% of the atoms' spin on one O, it has 2 Pt at 1.98 to 2.02 Å, where I had 2 Pt at 2.63 to 2.66 Å, and lies 0.9 Å off the site.", "The remaining notes are on the crystal's structure and ground state.", "The ground state's band edges weren't searched for again with spin–orbit coupling, so its gap with that may be too wide.", "In r²SCAN+rVV10, a gap as narrow as this crystal's is often half the real one, or less."], "on_the_method": {"known_error": "Only two deep acceptors' levels were checked, which were 0.06 and 0.13 eV deeper than measured."}}, "run_times": {"this_property": ["Our DFT code, r²SCAN single point (16 atoms, 24 k-points): 19 s on 4 vCPUs (AMD EPYC).", "Our DFT code, r²SCAN single point (16 atoms, 80 k-points): 18 s on 16 vCPUs (AMD EPYC).", "Our DFT code, r²SCAN single point with band energies, 2 runs (16 atoms, 50 k-points): 17 s (bands at 30 k-points) and 24 s (bands at 75 k-points) on 16 vCPUs (AMD EPYC).", "Our DFT code, r²SCAN single point with band energies (16 atoms, 45 k-points, bands at 4 k-points): 29 s on 4 vCPUs (Intel Xeon).", "Our DFT code, HSE06 single point with band energies (16 atoms, 30 k-points, bands at 10 k-points): 8.9 min on 32 vCPUs (Intel Xeon).", "Our DFT code, r²SCAN DFPT permittivity and Born charges with their ground state (16 atoms, 24 k-points): 7.6 min on 16 vCPUs (AMD EPYC).", "Our DFT code, r²SCAN DFPT Γ-point phonons with their ground state (16 atoms, 24 k-points): 2.6 min on 16 vCPUs (Intel Xeon).", "pydefect, finite-size charge corrections, 11 runs: 1 to 3 s each on 4 vCPUs (AMD EPYC), summing to 22 s.", "Its runs, timed or not, include those on the perfect crystal, and the semilocal search for the defect's structures."]}}